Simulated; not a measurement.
{"formula": "CrAlSi", "space_group": "Cm", "property": "magnetocrystalline anisotropy and orbital moments", "method": {"name": "r²SCAN with spin–orbit coupling, in the projected form, by second variation, summed by tetrahedra, without the spins' canting", "program": "dft", "known_error": "On 20 ferromagnetic metals in our tests, given their measured structures and orders, it had the measured easy direction for 16 and the anisotropy constant within a factor of two for 10, but another order can reverse its sign. r²SCAN has no unique form for spins that can tilt. On 60 random magnets with small cells, in the DFT code but with smearing, older PAW data and coarser k-meshes, the spin–orbit part in its multicollinear form, which we trust less, differed from the projected form's by a median of 21%, and had the other sign for 6."}, "notes": ["The remaining notes are on the crystal's structure and ground state.", "The crystal's structure is within 0.1 Å of space group Imm2.", "r²SCAN puts the magnetic metals Cr, Fe and Co too low in energy beside many of their compounds, so one that has been made can seem unstable, most of all where that element is among its competing phases.", "r²SCAN can give a metal moments that are too large, or that the real one lacks, and can choose the wrong order."], "caution": "The crystal's structure or ground state is in some doubt; see the notes after the results.", "structure": {"cell": {"a": 8.732, "b": 2.952, "c": 6.365, "beta": 111.39}, "sites": [["Cr", "2a", 0, 0, 0], ["Cr", "2a", 0.0014, 0, 0.505], ["Al", "2a", 0.3269, 0, 0.6646], ["Al", "2a", 0.3281, 0, 0.1674], ["Si", "2a", 0.6473, 0, 0.3249], ["Si", "2a", 0.6488, 0, 0.8278]], "relaxed_in": "r²SCAN", "starting_structure": "a calculated one from the Alexandria database"}, "values": {"anisotropy_constant_MJ_per_m3": 0.014, "anisotropy_energy_meV_per_magnetic_atom": 0.0034, "easy_axis": "[0.92 0 1]", "hard_axis": "b", "direction_is_clear_of_the_k_point_error": false, "orbital_moments_μB": {"spins along [0.92 0 1]": {"Cr1": 0.004, "Cr2": 0.003}, "spins along [−0.43 0 1]": {"Cr1": 0.007, "Cr2": 0.008}}}, "ground_state": {"method": "r²SCAN", "program": "dft", "energy_above_hull_meV_per_atom": 92, "magnetic_order": "antiferromagnetic"}, "notes_on_the_results": {"notes": ["In the calculated order, spins are parallel out to 3.16 Å, and opposed in all of the Cr1–Cr2 pairs at 3.21 Å and in none at 4.32 Å. An element's sites are numbered as they come in the structure. The real crystal's pattern can be another.", "Spin–orbit coupling is added to the collinear state by second variation. In r²SCAN the spin moments within atomic spheres are Cr1 ±1.24, Cr2 ±1.28, Al1 ±0.04, Si2 ±0.07 μB.", "The easiest direction comes out as [0.92 0 1]. Spins along [−0.43 0 1] cost 0.0034 meV per magnetic atom more, and along b, the hardest, 0.0335. The barrier between the first two is K = 0.0142 MJ/m³, to within about 0.0078 from the k-points and how they are summed. K is too near its error, so which direction is easier isn't settled.", "In meV per magnetic atom, the energy along [−0.43 0 1] less that along [0.92 0 1] is made of +0.0035 from spin–orbit coupling in second variation with smearing, +0.0003 from removing the smearing and −0.0004 from the dipolar fields between the atoms (without a sample's shape). Half the change in each element's spin–orbit energy is Cr +0.0042, Al −0.0009, Si +0.0000. That splits what two elements cause together equally between them, and would add up to the first part if second order were exact.", "Orbital moments are means over a site's atoms, projected on orthogonalised (Löwdin) atomic orbitals, in second variation, and positive where parallel to the atom's spin.", "The dipolar part is summed over the spin density of the run without spin–orbit coupling. It leaves out each atom's field on itself, taking an atom to be all the points that lie nearest to it. With touching spheres as the atoms, it would be −0.0002 meV per magnetic atom, in place of −0.0004.", "In its projected form, r²SCAN sees the spin density only along the direction that is being tested, so a tilt of the spins away from that direction has no exchange field. Symmetry lets the spins cant when they lie along some of these directions. The projected form leaves out the energy of that canting, which can exceed the whole anisotropy, and reverse its sign.", "The finest k-mesh has 2,592 points. The directions' energies are summed on it by tetrahedra, which have no smearing but converge more slowly with the k-mesh. The density, the spin and orbital moments and the elements' shares have a Gaussian smearing of 0.1 eV. The PAW data and the cutoff, of 528 eV, are the defaults of the DFT code.", "The anisotropy is for 0 K, and includes the dipolar energy. We haven't tested the orbital moments against measurements. The anisotropy belongs to the distorted crystal, and can be quite different in space group I4mm, with which the relaxation began.", "The remaining notes are on the crystal's structure and ground state.", "The crystal's relaxation began in space group I4mm with 3 atoms in the primitive cell, and didn't keep that symmetry.", "Another structure of this formula, one from Alexandria in space group Fdd2, lies 29 meV per atom below the crystal.", "Against the structure on which the magnetic orders were first compared, the lowest one's relaxation strains the crystal by up to 3.9%."]}, "run_times": {"this_property": ["r²SCAN single point (12 atoms, 324 k-points, spin-polarised): 77 s on 4 vCPUs (Intel Xeon).", "NumPy and SciPy, dipolar sum over the spin density: 11 s on 4 vCPUs (Intel Xeon).", "r²SCAN single point with force-theorem magnetic anisotropy, continued from the converged state (12 atoms, 324 k-points, 2,592-point k-mesh for the non-self-consistent bands, spin-polarised): 21 min on 4 vCPUs (Intel Xeon).", "Together these used 91 vCPU-minutes."]}}